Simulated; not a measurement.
{"formula": "ScTi2Fe3", "space_group": "P4/mmm", "property": "magnetic moments under pressure", "method": {"name": "r²SCAN, from cells of slightly less and more volume with the shape and atoms relaxed, at 0 K", "program": "dft", "known_error": "In our tests of r²SCAN on three strongly magnetic metals, the net moment's fall with pressure was within 12% of the measured one in two of them, but three times too small in YFe₂, and in 29 crystals whose d ln m/d ln V was 1 or more, another meta-GGA found no magnetic order in half, and typically differed by a factor of two in the rest."}, "notes": ["The remaining notes are on the crystal's structure and ground state.", "r²SCAN puts the magnetic metals Cr, Fe and Co too low in energy beside many of their compounds, so one that has been made can seem unstable, most of all where that element is among its competing phases.", "r²SCAN can give a metal moments that are too large, or that the real one lacks, and can choose the wrong order."], "structure": {"cell": {"a": 3.087, "c": 9.257}, "sites": [["Sc", "1a", 0, 0, 0], ["Ti", "2g", 0, 0, 0.338], ["Fe", "1d", 0.5, 0.5, 0.5], ["Fe", "2h", 0.5, 0.5, 0.1923]], "relaxed_in": "r²SCAN", "starting_structure": "a calculated one from the Alexandria database"}, "values": {"log_moment_slope_with_log_volume": 1.76, "hydrostatic_bulk_modulus_GPa": 86.5}, "ground_state": {"method": "r²SCAN", "program": "dft", "energy_above_hull_meV_per_atom": 107, "magnetic_order": "ferrimagnetic"}, "notes_on_the_results": {"notes": ["With 2% less and more volume (steps of 0.02 in ln V), and the shape and atoms relaxed, in the same magnetic order, the pressure changes by +1.79 and −1.67 GPa, which is a bulk modulus of 86.5 GPa. Each 1% of volume changes a by 0.40% and c by 0.21%.", "The integral of the spin density's size, which is 1.82 μB per atom, changes by −3.71% when squeezed and by +3.34% when stretched, so d ln m/d ln V is 1.76. The net moment changes by −0.172 and +0.174 μB per formula unit."]}, "run_times": {"this_property": ["r²SCAN relaxation in a fixed cell, 7 runs (6 atoms, 968 k-points, spin-polarised): from 10 s to 18 s (both of those: 3 steps) on 16 vCPUs (AMD EPYC), summing to 99 s."]}}